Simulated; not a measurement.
{"formula": "MgHg2Se2S", "space_group": "Cmc2_1", "property": "piezoelectric response", "method": {"name": "r²SCAN+rVV10, from the Berry phases and stresses of strained cells, the Born charges and the vibrations at Γ, at 0 K, with the response to a field in r²SCAN", "program": "dft", "known_error": "In our tests of r²SCAN on three crystals like wurtzite, d₃₃ was 2 to 20% from the measured one, and a soft crystal's coefficients, or those whose electrons' and atoms' parts largely cancel, can be much further off."}, "notes": ["The coefficients are the independent ones of one domain, in Voigt's notation, with x along a and y in the plane of a and b. e is for a held strain, and d for a free crystal.", "The values leave out spin–orbit coupling.", "The remaining notes are on the crystal's structure and ground state.", "Without spin–orbit coupling, a narrow gap in r²SCAN+rVV10 of a compound of Sb, Te, Hg or Tl can be too wide as well as too narrow."], "values": {"largest_longitudinal_e_C_per_m2": 0.37, "largest_longitudinal_d_pC_per_N": 10.2, "largest_shear_d_pC_per_N": 24.6, "size_of_hydrostatic_d_pC_per_N": 0.7, "largest_longitudinal_g_mV_m_per_N": 79.3, "largest_thickness_coupling_k2_percent": 1.1, "largest_shear_thickness_coupling_k2_percent": 5.6, "largest_clamped_film_e31f_C_per_m2": 0.5, "largest_harvesting_figure_GPa": 2.0, "e_C_per_m2": {"e15": -0.28, "e24": -0.26, "e31": -0.24, "e32": -0.19, "e33": 0.37}, "d_pC_per_N": {"d15": -24.6, "d24": -21.7, "d31": -5.2, "d32": -3.7, "d33": 8.2}, "elastic_constants_GPa": {"C11": 74.7, "C12": 48.0, "C13": 39.7, "C22": 74.4, "C23": 40.4, "C33": 88.2, "C44": 12.1, "C55": 11.3, "C66": 13.5}}, "structure": {"cell": {"a": 12.689, "b": 7.304, "c": 6.915}, "sites": [["Mg", "4a", 0, 0.1529, 0], ["Hg", "8b", 0.1619, 0.3232, 0.4789], ["Se", "8b", 0.1591, 0.3288, 0.8652], ["S", "4a", 0, 0.1498, 0.3524]], "relaxed_in": "r²SCAN+rVV10", "starting_structure": "a calculated one from the Alexandria database"}, "ground_state": {"method": "r²SCAN+rVV10", "program": "dft", "energy_above_hull_meV_per_atom": 85, "magnetic_order": "none"}, "notes_on_the_results": {"notes": ["The longitudinal e is largest in size along c, at +0.37 C/m². Of that, −0.85 comes from the electrons with the atoms held, and +1.22 from the atoms' shifts.", "A plate's most nearly longitudinal thickness vibration has a coupling k² of up to 1.1%, with the plate's normal along c. Along it, the static permittivity with the cell held is 15.7, and the stiffness against stretching is 88 GPa. A shear thickness vibration's k² is up to 5.6%, with the normal along a. Its motion is along (x, y, z) = (0.00, 0.00, 1.00), with an e of 0.28 C/m² in size and a stiffness at zero field of 11.3 GPa. The static permittivity along that normal is 13.1.", "In a film that its substrate holds in the plane, the transverse coefficient e₃₁,f, which is the charge on its faces for a stretch in the plane, is up to 0.50 C/m² in size, with the film's normal along (x, y, z) = (0.91, 0.00, 0.41). With that normal, e₃₁,f is +0.50 C/m² for a stretch along (x, y, z) = (−0.41, 0.00, 0.91), against +0.07 for one across that. Of the +0.50, −0.78 comes from the electrons with the atoms held, and +1.28 from the atoms' shifts. The harvesting figure e₃₁,f²/ε is up to 2.0 GPa, with the normal along (x, y, z) = (0.91, 0.00, 0.41), where the film's relative permittivity is 13.7.", "In size, the largest longitudinal d is 10.2 pC/N, along (x, y, z) = (0.86, 0.00, 0.51). The largest voltage coefficient g of a plate with electrodes on its faces, which is d over the free crystal's permittivity, both along its normal, is 79.3 mV m/N, along (x, y, z) = (0.87, 0.00, 0.50). The largest shear coefficient of any cut is 24.6 pC/N in size, with the field along a, and the shear in a plane that contains the field. The hydrostatic coefficient, which is the polarisation that an equal pressure on all sides gives, is 0.7 pC/N in size. For a field along the polar axis, in whichever sense gives the larger result, the least of the three principal strain coefficients is −5.2 pC/N."]}, "run_times": {"this_property": ["r²SCAN+rVV10 finite-difference Γ-point phonons with their ground state (12 atoms, 120 k-points): 11 s on one H100 GPU.", "r²SCAN DFPT permittivity and Born charges with their ground state (12 atoms, 120 k-points, further k-points of its own for the field's response): 6 s on one H100 GPU.", "r²SCAN+rVV10 single point with Berry-phase polarisation, 7 runs (12 atoms, 7×7×7 k-mesh): 93 s to 2.4 min each on 16 vCPUs (AMD EPYC), summing to 14 min.", "Together these used 3.8 vCPU-hours and 18 s of an H100."]}}